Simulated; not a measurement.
{"material": "amorphous SiO₂/largely crystalline HfO₂ with an oxide layer of 50% Ag and 50% Sr, at 10.9×10¹⁴ cations/cm²", "family": "thinner and thicker dipole layers between amorphous silica and largely crystalline hafnia", "design": {"dopant": "Ag", "codopant": "Sr", "share": 50, "cations": 12}, "added_cations_1e14_per_cm2": {"Ag": 5.44, "Sr": 5.44}, "method": "Learned potentials made this structure. NEP89 quenched the two films, and PET-MAD relaxed them, and then, with every mass set to 25 u, melted the middle of the stack at 5000 K, held it at 3200 K for 4.5 ps, cooled it to 1400 K in 9 ps and then to 100 K, and relaxed it. r²SCAN at 500 eV (PAW, Γ point, dipole correction) then relaxed it for up to 12 steps, towards 0.12 eV/Å. Atoms tagged 0 stayed where the potentials put them, and those tagged 2 moved as one body. The undoped stacks' and crystalline oxides' values were calculated beforehand in the DFT code, with the same PAW files. A threshold shift is the vacuum step of a blank, which is the same stack with a layer of HfO₂, less this stack's. The blank's layer has as many cations as this one. What HSE06 adds to the blank is taken from a blank with eight. No cell was tested for whether bonds still join the silica to the hafnia.", "check_against_measurements": "At this dose the method failed its check. With La, Al and Y, mean shifts from the blank were 0.37 V off, where predicting no shift gives 0.29, though the three came out in the measured order. From the stack with no layer, which wasn't the check's zero, they were 0.20 V off. The measured values were interpolated or scaled from other doses, and the other elements and quantities are unchecked at this one. No measured shift was compared for Ag. Measured with Sr alone, in other stacks: the most negative of five caps of unknown dose (Kirsch et al., Applied Physics Letters, 2008), whose shifts were 0.25 to 0.6 V in size (Sivasubramani et al., VLSI Symposium 2007).", "limits": "There is no silicon channel, gate metal or fixed charge, and the layer was put at the interface by hand. The potentials have no explicit long-range electrostatics. PET-MAD's energies favour large dipoles more than r²SCAN's do, so it probably exaggerates differences between layers. The slab's free faces can set its gap. The melt's height is fixed by an assumed volume for each oxide, which the added thickness mostly repeats.", "note": "This is one small glass. Its step scatters from glass to glass by 0.6 to 1.2 V, depending on the layer, so only the mean of many is a prediction. A state's shares are as the DFT code divides it among the atoms, and another division would give other shares.", "zero_of_the_shifts": "The blank only adds HfO₂ to HfO₂, which should shift nothing, yet its vacuum step lies 0.41 ± 0.05 V from that of the stack with no layer, for an unknown cause. So the zero of these shifts is unsure by about that much, and those from the blank were mostly more negative than the measured ones.", "threshold_shift_of_all_cells_V": {"mean": -1.502, "standard_error": 0.084, "cells": 121, "mean_from_the_stack_with_no_layer": -1.075}, "r2SCAN": {"vacuum_step_hafnia_less_silica_eV": -0.242, "slab_gap_eV": 2.342, "highest_filled_state_shares": {"O": 0.95, "Si": 0.0, "Hf": 0.05, "Ag": 0.0, "Sr": 0.0}, "lowest_empty_state_shares": {"O": 0.41, "Si": 0.04, "Hf": 0.01, "Ag": 0.52, "Sr": 0.02}, "threshold_shift_V": -2.036, "largest_force_left_eV_per_angstrom": 0.093, "dopants": {"Ag": {"effective_coordination_number": 2.37, "oxygen_bond_angstrom": 2.194, "share_of_its_oxygens_on_Si": 0.77, "share_of_its_oxygens_on_Hf": 0.23}, "Sr": {"effective_coordination_number": 4.58, "oxygen_bond_angstrom": 2.472, "share_of_its_oxygens_on_Si": 0.32, "share_of_its_oxygens_on_Hf": 0.68}}, "Si_O_Si_bridges": 44, "oxygens_on_one_Si": 8, "O_O_bonds": 0}, "structure_from_the_learned_potentials": {"cell_angstrom": [10.5, 10.5, 30.0], "elements": "O O O Si O O Si O O Si Si Si O O Si Si O Si O Si O Si Si Si O O Si O Si O O O Si Si O O Si O O Si O O Si O O O O O O O O O O Si O Si Si O O Si O O O O O O O O Si O O O O Hf Hf O O O O O O O O Hf Hf O O Hf O O O Hf O O O O Hf Hf O O O O Hf O Hf O O O Hf O Hf Hf O O O O O Hf Hf Hf O O O Hf Hf O O Hf O Hf O O O Hf O Hf O O O O Hf O Hf O Ag Ag O O Ag Sr O O Sr O O Sr Ag Sr O Ag Ag Sr O O Sr", "tags": "011011110011110001000010000011011101011110111101000011001110011110001010212112212221211212111111112222111222212212111221122122111222221121122211111111111111111111111", "positions_angstrom": [[9.99, 1.163, 5.387], [7.48, 0.952, 11.088], [4.889, 10.384, 12.319], [6.334, 0.602, 7.176], [10.471, 8.607, 9.306], [0.226, 6.61, 13.624], [7.173, 2.229, 14.383], [8.926, 7.225, 11.826], [8.33, 4.993, 7.879], [7.31, 4.896, 9.143], [0.033, 1.609, 9.228], [4.031, 9.009, 9.517], [7.872, 8.945, 10.224], [10.438, 2.818, 10.317], [10.016, 8.405, 7.767], [2.273, 7.023, 6.997], [2.165, 5.665, 6.098], [9.36, 6.113, 12.93], [5.89, 4.426, 8.463], [10.462, 2.546, 6.176], [2.137, 4.033, 8.168], [7.879, 7.685, 5.953], [3.056, 3.54, 11.84], [8.198, 4.75, 6.262], [9.816, 9.944, 7.266], [5.176, 10.099, 6.624], [4.969, 8.501, 6.846], [7.59, 0.715, 6.158], [6.985, 2.489, 11.232], [8.124, 5.863, 13.915], [8.616, 7.689, 7.391], [3.943, 4.103, 13.059], [0.293, 4.156, 11.122], [7.596, 7.573, 10.999], [2.608, 6.528, 8.522], [7.581, 3.656, 10.24], [9.007, 10.452, 5.941], [1.441, 3.734, 12.242], [3.25, 4.492, 10.49], [7.903, 0.002, 9.848], [1.271, 0.626, 9.42], [3.49, 7.952, 6.402], [4.972, 8.708, 12.261], [7.232, 6.289, 10.017], [9.286, 0.659, 9.487], [5.414, 2.293, 10.91], [8.546, 9.016, 5.19], [9.595, 4.723, 12.038], [6.987, 0.029, 8.541], [0.841, 7.789, 7.046], [8.214, 6.169, 5.419], [1.482, 3.083, 5.815], [4.16, 8.229, 10.938], [4.443, 1.008, 11.166], [6.249, 7.796, 6.108], [5.566, 3.624, 7.064], [2.278, 5.145, 9.33], [6.417, 7.956, 12.084], [1.368, 9.421, 11.424], [2.477, 4.132, 6.583], [10.492, 2.224, 7.758], [7.174, 2.881, 12.806], [4.392, 0.091, 9.827], [2.523, 9.011, 9.007], [3.145, 1.901, 11.624], [5.664, 2.043, 7.376], [4.088, 3.887, 6.436], [4.992, 8.235, 8.435], [1.225, 9.536, 9.87], [6.736, 4.058, 6.015], [0.852, 5.299, 10.119], [9.41, 3.754, 5.832], [3.61, 0.365, 22.797], [8.91, 0.434, 20.69], [2.198, 5.622, 23.282], [2.327, 2.094, 21.053], [2.441, 9.088, 21.162], [8.818, 2.123, 24.761], [8.82, 9.119, 24.762], [2.826, 5.578, 21.034], [1.083, 0.372, 22.996], [6.334, 3.873, 22.997], [0.761, 9.123, 24.808], [6.683, 5.549, 19.131], [10.114, 0.371, 24.389], [3.292, 3.15, 18.814], [6.167, 8.977, 17.231], [2.199, 9.122, 23.282], [5.199, 6.941, 19.444], [8.819, 5.623, 24.764], [7.394, 3.62, 18.56], [1.464, 2.182, 19.065], [7.654, 2.001, 21.176], [0.651, 4.03, 18.952], [7.802, 7.526, 18.918], [7.237, 0.608, 14.219], [3.719, 7.413, 20.662], [6.415, 2.216, 19.678], [8.862, 7.366, 22.804], [3.569, 9.12, 24.755], [8.862, 0.367, 22.805], [0.76, 2.123, 24.809], [1.101, 8.922, 19.588], [5.177, 0.644, 18.983], [1.049, 5.825, 18.34], [6.335, 0.374, 22.996], [3.609, 3.869, 22.798], [1.081, 3.872, 22.994], [4.862, 7.372, 24.383], [4.878, 9.188, 20.579], [7.45, 9.123, 23.289], [2.197, 2.123, 23.281], [7.595, 9.128, 21.069], [6.008, 2.122, 24.81], [5.504, 4.235, 20.067], [5.815, 5.561, 17.227], [10.237, 1.416, 19.67], [4.862, 0.371, 24.382], [10.114, 3.871, 24.388], [1.43, 10.371, 16.672], [4.893, 2.026, 21.065], [1.084, 7.371, 22.995], [6.335, 7.373, 22.998], [3.708, 3.724, 20.705], [4.862, 3.872, 24.382], [6.009, 5.621, 24.81], [7.668, 0.421, 19.081], [6.388, 9.313, 19.161], [0.483, 9.952, 15.021], [7.449, 2.123, 23.288], [3.567, 2.12, 24.752], [3.569, 5.623, 24.753], [0.762, 5.621, 24.808], [10.114, 7.371, 24.387], [10.102, 9.265, 20.812], [8.84, 7.466, 20.686], [3.611, 7.368, 22.797], [7.686, 5.841, 20.984], [0.079, 7.007, 19.742], [8.859, 3.87, 22.805], [7.449, 5.623, 23.29], [6.008, 9.124, 24.81], [3.776, 0.391, 20.559], [1.162, 1.822, 17.072], [7.051, 5.514, 15.623], [6.188, 5.011, 12.965], [2.499, 7.494, 18.996], [5.828, 2.516, 15.241], [3.825, 6.148, 13.514], [8.866, 7.965, 16.79], [8.524, 2.834, 15.083], [2.513, 5.576, 16.882], [4.17, 7.46, 17.107], [3.115, 9.611, 16.139], [4.26, 8.226, 13.631], [1.682, 8.634, 13.472], [9.146, 0.025, 14.511], [4.223, 3.787, 16.646], [10.036, 5.862, 17.126], [10.293, 3.042, 13.861], [1.338, 5.844, 15.192], [5.296, 10.46, 15.509], [0.309, 9.107, 17.744], [2.271, 0.145, 19.029], [9.376, 3.321, 17.299]]}, "structure_after_r2SCAN": {"cell_angstrom": [10.5, 10.5, 30.0], "elements": "O O O Si O O Si O O Si Si Si O O Si Si O Si O Si O Si Si Si O O Si O Si O O O Si Si O O Si O O Si O O Si O O O O O O O O O O Si O Si Si O O Si O O O O O O O O Si O O O O Hf Hf O O O O O O O O Hf Hf O O Hf O O O Hf O O O O Hf Hf O O O O Hf O Hf O O O Hf O Hf Hf O O O O O Hf Hf Hf O O O Hf Hf O O Hf O Hf O O O Hf O Hf O O O O Hf O Hf O Ag Ag O O Ag Sr O O Sr O O Sr Ag Sr O Ag Ag Sr O O Sr", "tags": "011011110011110001000010000011011101011110111101000011001110011110001010212112212221211212111111112222111222212212111221122122111222221121122211111111111111111111111", "positions_angstrom": [[9.99, 1.163, 5.387], [7.502, 0.958, 11.068], [4.94, 10.342, 12.278], [6.334, 0.602, 7.176], [10.483, 8.612, 9.298], [0.557, 6.69, 13.306], [7.237, 2.218, 14.249], [9.043, 7.212, 11.708], [8.33, 4.993, 7.879], [7.31, 4.896, 9.143], [0.056, 1.622, 9.231], [4.029, 8.989, 9.515], [7.94, 8.949, 10.156], [10.448, 2.822, 10.325], [10.016, 8.405, 7.767], [2.273, 7.023, 6.997], [2.165, 5.665, 6.098], [9.589, 6.211, 12.871], [5.89, 4.426, 8.463], [10.462, 2.546, 6.176], [2.137, 4.033, 8.168], [7.879, 7.685, 5.953], [3.095, 3.502, 11.826], [8.198, 4.75, 6.262], [9.816, 9.944, 7.266], [5.176, 10.099, 6.624], [4.969, 8.501, 6.846], [7.59, 0.715, 6.158], [6.976, 2.487, 11.172], [8.532, 6.206, 14.082], [8.616, 7.689, 7.391], [3.994, 3.999, 13.054], [0.32, 4.146, 11.153], [7.701, 7.579, 10.932], [2.608, 6.528, 8.522], [7.601, 3.657, 10.204], [9.007, 10.452, 5.941], [1.486, 3.689, 12.223], [3.278, 4.474, 10.479], [7.931, 0.013, 9.828], [1.295, 0.632, 9.372], [3.49, 7.952, 6.402], [5.084, 8.674, 12.219], [7.25, 6.285, 10.005], [9.312, 0.67, 9.476], [5.424, 2.256, 10.813], [8.546, 9.016, 5.19], [9.642, 4.727, 12.093], [6.987, 0.029, 8.541], [0.841, 7.789, 7.046], [8.214, 6.169, 5.419], [1.482, 3.083, 5.815], [4.21, 8.202, 10.929], [4.466, 0.976, 11.137], [6.249, 7.796, 6.108], [5.566, 3.624, 7.064], [2.288, 5.138, 9.337], [6.537, 7.951, 12.022], [1.407, 9.463, 11.386], [2.477, 4.132, 6.583], [10.492, 2.224, 7.758], [7.124, 2.961, 12.716], [4.394, 0.066, 9.798], [2.53, 8.994, 8.984], [3.18, 1.86, 11.613], [5.664, 2.043, 7.376], [4.088, 3.887, 6.436], [4.992, 8.235, 8.435], [1.242, 9.548, 9.842], [6.736, 4.058, 6.015], [0.872, 5.289, 10.138], [9.41, 3.754, 5.832], [3.727, 0.219, 22.39], [9.003, 0.307, 20.264], [2.314, 5.475, 22.875], [2.438, 1.94, 20.67], [2.536, 8.952, 20.74], [8.935, 1.977, 24.355], [8.937, 8.973, 24.356], [2.942, 5.445, 20.608], [1.199, 0.226, 22.59], [6.45, 3.727, 22.59], [0.877, 8.976, 24.402], [6.784, 5.397, 18.764], [10.231, 0.225, 23.982], [3.43, 2.996, 18.455], [6.316, 8.749, 16.886], [2.315, 8.975, 22.876], [5.356, 6.883, 19.073], [8.936, 5.477, 24.357], [7.491, 3.486, 18.2], [1.584, 2.074, 18.748], [7.754, 1.856, 20.756], [0.802, 3.909, 18.728], [7.948, 7.339, 18.528], [7.36, 0.611, 14.034], [3.824, 7.291, 20.268], [6.502, 2.054, 19.265], [8.978, 7.22, 22.398], [3.685, 8.973, 24.348], [8.979, 0.221, 22.399], [0.876, 1.976, 24.403], [1.198, 8.787, 19.156], [5.257, 0.451, 18.543], [1.196, 5.675, 18.051], [6.451, 0.228, 22.59], [3.725, 3.723, 22.392], [1.197, 3.725, 22.587], [4.978, 7.225, 23.977], [4.988, 9.063, 20.233], [7.567, 8.976, 22.883], [2.313, 1.976, 22.875], [7.71, 8.969, 20.663], [6.124, 1.976, 24.404], [5.635, 4.114, 19.751], [5.802, 5.331, 16.917], [10.286, 1.311, 19.175], [4.978, 0.224, 23.976], [10.231, 3.725, 23.981], [1.579, 10.357, 16.375], [5.004, 1.86, 20.646], [1.2, 7.225, 22.589], [6.452, 7.227, 22.592], [3.846, 3.6, 20.325], [4.978, 3.725, 23.976], [6.125, 5.475, 24.404], [7.745, 0.254, 18.684], [6.497, 9.093, 18.826], [0.709, 10.222, 14.633], [7.565, 1.977, 22.882], [3.683, 1.974, 24.346], [3.685, 5.477, 24.347], [0.878, 5.474, 24.402], [10.23, 7.225, 23.981], [10.201, 9.158, 20.363], [8.963, 7.319, 20.294], [3.727, 7.221, 22.391], [7.808, 5.697, 20.6], [0.221, 6.892, 19.388], [8.976, 3.724, 22.399], [7.566, 5.476, 22.884], [6.125, 8.978, 24.403], [3.883, 0.244, 20.152], [1.376, 1.834, 16.708], [7.244, 5.174, 15.453], [6.615, 5.236, 12.777], [2.631, 7.379, 18.595], [5.9, 2.421, 15.117], [4.083, 6.03, 13.374], [8.951, 7.714, 16.33], [8.565, 2.907, 14.893], [2.634, 5.451, 16.594], [4.313, 7.297, 16.709], [3.224, 9.555, 15.779], [4.463, 8.097, 13.585], [1.984, 8.695, 13.395], [9.307, 0.093, 14.184], [4.147, 3.622, 16.238], [10.192, 5.659, 16.832], [10.5, 2.683, 13.825], [1.511, 5.806, 14.913], [5.465, 10.461, 15.503], [0.423, 8.992, 17.289], [2.348, 0.026, 18.615], [9.528, 3.15, 17.109]]}, "run_times": ["melt and quench of 2 cells with the learned potential PET-MAD, 64 runs (165 atoms): 2,866 to 7,043 s each on 4 vCPUs (AMD EPYC, Intel Xeon).", "r²SCAN relaxation, 124 runs (165 atoms): 115 to 1,288 s each on 16 vCPUs (AMD EPYC, Intel Xeon).", "HSE06 single point, 4 runs (165 atoms): 513 to 999 s each on 16 vCPUs (AMD EPYC, Intel Xeon)."]}